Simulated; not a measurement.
{"material": "amorphous Hf₅₄Y₃₀Al₁₆ oxynitride with 40% N", "family": "amorphous high-κ oxides", "design": {"base": "Hf", "second": "Y", "second_percent": 30, "third": "Al", "third_percent": 16, "fourth": null, "fourth_percent": 0, "nitrogen": 40}, "nominal_atomic_percent": {"Al": 6.46, "Hf": 21.82, "N": 23.84, "O": 35.76, "Y": 12.12}, "method": "One cell of this glass, which learned potentials quenched from the melt and DFT then relaxed. One cell's values scatter about the glass's. Springs kept the hot anions from pairing. So fast a quench leaves more disorder than a real glass has, and the composition may really crystallise or unmix. VASP then calculated the cells in r²SCAN+rVV10 at one k-point, without spin. A cell counts as relaxed if no force is over 0.15 eV/Å. A learned potential proposes how the ions follow a strain or a field, and directions in which it slides are pinned. That can leave one cell's modulus a fifth too high. The moduli are Voigt's averages, an upper bound. Neighbours are counted within 1.32 times the cation's usual distance to its three nearest anions, and their means are over the cations. The mean bond length averages each kind of bond's median. The formation energy is from the elements' crystals and molecules, whose runs had their own cutoff and k-meshes, with no correction. The electrons' responses are plain r²SCAN's. The spectrum is of independent electrons on a finer mesh, with the empty bands raised by HSE06's shift. Tauc's line is fitted where α is 30,000 to 200,000 per cm, and no gap is given where it ends well below the cells' lowest transitions. The index is at 633 nm, from ε∞ in a finite field, with that spectrum's dispersion.", "check_against_measurements": {"summary": "Against measurements on dense films and bulk glasses of oxides and oxynitrides, this method's mean error, and its root-mean-square error in a change, were: density 1% low and 5% (45 cases); Young's modulus 18% low and 21% (29 cases); index 1% high and 3% (34 cases); dielectric constant κ 3% low and 37% (76 cases); Tauc gap 13% low and 23% (31 cases, and 1 with no value). Over amorphous materials of all sorts, they were 1% high and 2% for 50 bond lengths, and 1% high and 13% for 53 coordination numbers. No formation energy or thermal conductivity was compared.", "properties": {"density": {"bar": "met", "least_change_taken_as_resolved": "12%"}, "Young's modulus": {"bar": "missed, with an error in a change of 21% (23% among films), against a bar of 11% and 64% for predicting no change", "least_change_taken_as_resolved": "26%"}, "refractive index": {"bar": "missed, with an error in a change of 4.1% among films, against a bar of 3.5% and 19% for predicting no change", "least_change_taken_as_resolved": "7%"}, "dielectric constant κ": {"bar": "missed, with an error in a change of 37% (45% among films), against a bar of 15% and 90% for predicting no change", "least_change_taken_as_resolved": "57%"}, "Tauc gap": {"bar": "missed, with an error in a change of 23%, against a bar of 9% and 39% for predicting no change", "least_change_taken_as_resolved": "26%"}, "mean bond length": {"bar": "missed, with an error in a change of 2.7% among films, against a bar of 2% and 22% for predicting no change", "least_change_taken_as_resolved": "4%"}, "mean coordination number": {"bar": "missed, with an error in a change of 13% (15% among films), against a bar of 10% and 69% for predicting no change", "least_change_taken_as_resolved": "17%"}}}, "atoms_in_the_cell": {"Al": 6, "Hf": 22, "N": 24, "O": 35, "Y": 12}, "density_g_per_cm3": 7.669, "youngs_modulus_gpa": 134.482, "mean_coordination": 5.525, "mean_bond_length_angstrom": 2.16, "formation_energy_ev_per_atom": -2.832, "static_dielectric_constant": 21.398, "refractive_index": 2.291, "tauc_gap_ev": 3.635, "bulk_modulus_gpa": 106.196, "shear_modulus_gpa": 52.168, "electronic_dielectric_constant": 4.976, "hse06_gap_between_levels_at_gamma_ev": 3.588, "failures": [], "structure_from_the_learned_potential": {"cubic_cell_side_angstrom": 10.966, "positions_angstrom": {"Al": [[2.131, 3.465, 8.593], [3.55, 8.636, 3.049], [7.262, 4.713, 4.574], [8.069, 5.379, 10.376], [10.936, 4.317, 6.346], [4.708, 3.975, 7.942]], "Hf": [[3.921, 9.332, 10.881], [5.566, 1.24, 8.655], [8.791, 1.846, 9.849], [2.091, 1.053, 2.28], [7.115, 10.314, 10.779], [0.984, 1.0, 10.257], [1.031, 3.914, 0.854], [8.031, 4.12, 7.487], [1.611, 6.752, 1.964], [10.757, 9.366, 0.125], [4.163, 4.157, 2.631], [10.486, 4.176, 3.591], [5.794, 1.895, 5.546], [8.683, 7.85, 9.309], [1.755, 8.991, 8.358], [8.761, 1.808, 4.737], [6.064, 7.395, 1.502], [5.741, 7.622, 4.834], [9.716, 1.329, 1.818], [7.563, 10.115, 7.286], [3.782, 5.655, 10.663], [4.162, 2.274, 0.157]], "N": [[2.019, 7.838, 3.677], [7.993, 1.031, 0.765], [7.412, 0.547, 9.025], [8.761, 8.99, 0.104], [7.029, 8.698, 5.89], [4.146, 5.491, 8.675], [2.196, 2.172, 0.342], [5.005, 4.14, 0.508], [10.925, 5.369, 1.939], [5.549, 0.29, 6.898], [6.871, 0.959, 4.033], [0.424, 0.046, 1.316], [8.988, 2.91, 2.893], [10.704, 2.722, 5.398], [7.56, 3.247, 5.695], [2.63, 5.029, 1.429], [6.028, 4.403, 3.312], [4.776, 9.398, 4.151], [1.661, 4.335, 7.069], [9.682, 5.341, 7.265], [4.039, 2.064, 2.229], [4.858, 0.369, 10.432], [8.844, 0.192, 6.114], [5.776, 9.38, 1.114]], "O": [[9.672, 8.32, 4.125], [6.881, 8.877, 9.055], [0.269, 5.491, 4.986], [0.887, 2.72, 2.656], [8.801, 5.466, 3.954], [9.613, 6.185, 10.18], [7.206, 7.789, 3.147], [9.269, 2.652, 8.052], [8.026, 3.665, 10.421], [5.052, 7.274, 10.658], [9.13, 8.587, 7.566], [0.063, 8.156, 1.661], [3.713, 8.829, 8.811], [10.227, 0.241, 9.416], [2.946, 4.535, 4.231], [1.577, 10.388, 6.998], [1.453, 7.345, 7.318], [10.484, 2.418, 0.081], [1.789, 0.2, 4.087], [4.444, 3.34, 6.33], [4.026, 1.28, 4.797], [1.253, 1.931, 8.499], [2.599, 7.583, 0.374], [6.947, 5.956, 5.838], [1.578, 4.583, 9.906], [9.625, 0.171, 3.46], [7.351, 6.116, 8.921], [3.791, 2.722, 8.93], [1.862, 10.116, 10.156], [7.534, 5.94, 1.005], [4.287, 7.323, 6.165], [6.277, 3.183, 8.269], [4.506, 7.092, 2.676], [3.2, 10.033, 1.839], [0.093, 8.226, 9.43]], "Y": [[10.703, 0.961, 7.131], [7.135, 3.459, 1.599], [0.398, 9.544, 3.485], [8.988, 7.052, 5.836], [5.349, 7.28, 8.216], [5.231, 0.176, 2.719], [2.345, 6.273, 5.593], [9.215, 6.929, 2.277], [2.445, 2.854, 5.364], [7.937, 9.82, 4.124], [0.358, 6.001, 8.692], [3.611, 10.386, 5.745]]}}, "structure_relaxed_by_dft": {"cubic_cell_side_angstrom": 10.943, "positions_angstrom": {"Al": [[2.152, 3.367, 8.502], [3.548, 8.692, 3.13], [7.225, 4.733, 4.502], [8.066, 5.359, 10.284], [0.002, 4.307, 6.267], [4.73, 3.887, 7.827]], "Hf": [[3.892, 9.351, 10.889], [5.557, 1.138, 8.7], [8.735, 1.85, 9.751], [2.025, 1.075, 2.24], [7.262, 10.166, 10.85], [0.879, 1.003, 10.2], [0.996, 3.975, 0.814], [7.969, 4.194, 7.396], [1.659, 6.789, 2.173], [0.24, 9.128, 0.337], [4.124, 4.254, 2.574], [10.456, 4.202, 3.548], [5.783, 1.806, 5.628], [8.893, 7.861, 9.396], [1.731, 8.975, 8.305], [8.718, 1.833, 4.681], [5.929, 7.252, 1.512], [5.778, 7.536, 4.859], [9.658, 1.308, 1.778], [7.664, 10.047, 7.349], [3.781, 5.442, 10.471], [4.097, 2.236, 0.167]], "N": [[2.053, 7.966, 3.911], [7.926, 1.05, 0.762], [7.384, 0.45, 9.068], [9.007, 8.98, 0.194], [7.022, 8.608, 5.978], [4.264, 5.466, 8.485], [2.135, 2.192, 0.291], [5.016, 4.099, 0.427], [10.917, 5.437, 1.929], [5.591, 0.164, 6.959], [6.81, 0.998, 4.025], [0.442, 0.053, 1.259], [8.945, 2.924, 2.837], [10.635, 2.743, 5.32], [7.478, 3.26, 5.599], [2.622, 5.123, 1.338], [6.015, 4.711, 3.159], [4.925, 9.342, 4.125], [1.675, 4.27, 7.011], [9.699, 5.31, 7.203], [3.977, 2.147, 2.263], [4.742, 0.344, 10.469], [8.805, 0.182, 6.068], [5.78, 9.263, 1.081]], "O": [[9.543, 8.358, 4.238], [7.023, 8.771, 9.171], [0.351, 5.491, 4.928], [0.852, 2.804, 2.567], [8.787, 5.485, 3.968], [9.666, 6.073, 10.12], [7.095, 7.719, 3.142], [9.163, 2.68, 7.966], [7.954, 3.656, 10.383], [4.754, 7.219, 10.679], [9.22, 8.6, 7.585], [0.052, 8.176, 2.057], [3.707, 8.866, 8.777], [10.156, 0.388, 9.184], [2.933, 4.502, 4.179], [1.568, 10.269, 6.844], [1.501, 7.282, 7.322], [10.416, 2.434, 0.035], [1.571, 0.533, 4.095], [4.384, 3.246, 6.232], [4.052, 1.054, 4.859], [1.333, 1.835, 8.406], [2.148, 7.968, 0.562], [6.918, 5.886, 5.866], [1.714, 4.546, 9.82], [9.505, 0.157, 3.411], [7.396, 6.045, 8.8], [3.819, 2.736, 8.92], [1.825, 10.13, 10.07], [7.513, 6.023, 0.882], [4.281, 7.491, 6.193], [6.276, 3.022, 8.11], [4.234, 7.094, 2.571], [3.207, 10.104, 1.938], [0.143, 8.162, 9.419]], "Y": [[10.682, 0.995, 7.055], [7.12, 3.488, 1.551], [0.366, 9.583, 3.825], [8.956, 7.066, 5.89], [5.423, 7.307, 8.224], [5.183, 0.237, 2.753], [2.431, 6.188, 5.666], [9.15, 6.996, 2.321], [2.428, 2.67, 5.202], [7.806, 9.821, 4.157], [0.411, 5.921, 8.62], [3.826, 10.078, 5.918]]}}, "run_times": ["melt and quench on the learned potential PET-MAD-S 1.6 (with VASP's single points, to correct its pressure), 6 runs (99 atoms): 5,927 to 6,587 s each on 4 vCPUs (AMD EPYC, Intel Xeon).", "r²SCAN+rVV10 relaxation in VASP, 6 runs (99 atoms): 351 to 2,040 s each on 16 vCPUs (AMD EPYC, Intel Xeon).", "r²SCAN response to a field in VASP, 4 runs (99 atoms): 823 to 2,092 s each on 16 vCPUs (AMD EPYC, Intel Xeon).", "r²SCAN+rVV10 force constants in VASP, 4 runs (99 atoms): 491 to 962 s each on 16 vCPUs (AMD EPYC, Intel Xeon).", "r²SCAN+rVV10 elastic constants in VASP, 6 runs (99 atoms): 734 to 1,566 s each on 16 vCPUs (AMD EPYC, Intel Xeon).", "HSE06 levels in VASP, 4 runs (99 atoms): 181 to 409 s each on 16 vCPUs (AMD EPYC, Intel Xeon).", "r²SCAN optical spectrum in VASP, 4 runs (99 atoms): 600 to 1,168 s each on 16 vCPUs (AMD EPYC, Intel Xeon)."]}